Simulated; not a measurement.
{"formula": "Nb4MoIr5", "space_group": "P4/mmm", "property": "relaxed structure and formation energy", "method": {"name": "r²SCAN", "program": "dft", "known_error": "On alloys and other crystals with few anions or none in our tests, it missed measured formation enthalpies by 0.05 eV per atom and volumes by 1.5% on average. Its competing phases and elements may have used any of our builds. Put on one zero, their energies agreed within 0.13 meV per atom in nine of ten, but about one magnetic run in fifty ended in another state."}, "notes": ["A learned potential took the relaxation's first steps, and DFT finished it. No distortion of lower symmetry was looked for, except any that an order of spins or orbitals brings, so the crystal may be unstable against one.", "The values with spin–orbit coupling rest on a further run, with no atom moved. All the others leave it out.", "The hull is built from a list of measured and predicted phases of these elements, in the same method. Most of those were relaxed by a learned potential and then loosely by DFT, which in a few left the potential's cell as it was.", "In our tests the cohesive energies of 22 transition metals missed by 0.4 eV per atom on average, and a compound carries its elements' errors in proportion.", "The states at the Fermi level are averaged over about 0.1 eV.", "A label such as Nb1 counts that element's sites, in the structure's order.", "The formation energy is relative to bcc Nb, bcc Mo and fcc Ir.", "Our list of phases has no other structure of this formula, so none was compared."], "structure": {"cell": {"a": 2.835, "c": 19.425}, "sites": [["Nb", "2g", 0, 0, 0.1991], ["Nb", "2g", 0, 0, 0.3995], ["Mo", "1a", 0, 0, 0], ["Ir", "1d", 0.5, 0.5, 0.5], ["Ir", "2h", 0.5, 0.5, 0.0958], ["Ir", "2h", 0.5, 0.5, 0.2993]], "relaxed_in": "r²SCAN", "before_relaxation": {"source": "a calculated one from the Alexandria database", "space_group": "P4/mmm", "cell": {"a": 2.853, "c": 19.553}, "sites": [["Nb", "2g", 0, 0, 0.1993], ["Nb", "2g", 0, 0, 0.3994], ["Mo", "1a", 0, 0, 0], ["Ir", "1d", 0.5, 0.5, 0.5], ["Ir", "2h", 0.5, 0.5, 0.095], ["Ir", "2h", 0.5, 0.5, 0.2994]]}}, "values": {"formation_energy_eV_per_atom": -0.527, "energy_above_hull_meV_per_atom": 24, "cohesive_energy_eV_per_atom": 7.22, "band_gap_eV": 0.0, "states_at_fermi_level_per_eV_per_atom": 0.77, "unenhanced_sommerfeld_coefficient_mJ_per_K2_per_mol_of_atoms": 1.81, "density_g_per_cm3": 15.2, "volume_Å3_per_atom": 15.61, "magnetic_order": "none", "formation_energy_with_spin_orbit_eV_per_atom": -0.526, "band_gap_with_spin_orbit_eV": 0.0, "states_at_fermi_level_with_spin_orbit_per_eV_per_atom": 0.78, "dimensions_of_bonding": 3, "is_polar": false, "nearest_neighbours_Å": {"Mo–Ir": 2.73, "Nb–Ir": 2.79}, "neighbours": {"Nb1": "8 Ir (4 at 2.79 and 4 at 2.84 Å) and 4 Nb at 2.83 Å [cuboctahedron]", "Nb2": "8 Ir (4 at 2.79 and 4 at 2.80 Å) and 4 Nb at 2.83 Å [cuboctahedron]", "Mo": "8 Ir at 2.73 Å and 4 Mo at 2.83 Å [cuboctahedron]", "Ir1": "8 Nb at 2.80 Å and 4 Ir at 2.83 Å [cuboctahedron]", "Ir2": "4 Mo at 2.73 Å, 4 Ir at 2.83 Å and 4 Nb at 2.84 Å [cuboctahedron]", "Ir3": "8 Nb at 2.79 Å and 4 Ir at 2.83 Å [cuboctahedron]"}, "shortest_distances_of_other_pairs_Å": {"Nb–Mo": 3.87}, "lowest_mixture_of_other_formulas": [{"formula": "NbIr", "space_group": "Cmcm", "share_of_atoms": 0.68, "formation_energy_eV_per_atom": -0.59}, {"formula": "NbIr3", "space_group": "P6_3/mmc", "share_of_atoms": 0.213, "formation_energy_eV_per_atom": -0.687, "structure_is_by_analogy": true}, {"formula": "NbMo15", "space_group": "Pm-3m", "share_of_atoms": 0.107, "formation_energy_eV_per_atom": -0.026, "structure_is_by_analogy": true}], "energy_above_that_mixture_meV_per_atom": 24}, "notes_on_the_results": {"notes": ["The NbIr₃ in the mixture lies 9 meV per atom below a measured form, which is in space group Pm-3m (COD 1538111).", "No lower state came from starting with parallel or opposed spins. The first, coarse run had moments, which died in the relaxation."]}, "run_times": {"relaxation_and_ground_state": ["The learned potential PET-MAD, first guess at the structure, which DFT may not use (10 atoms): 13 s on 4 vCPUs (AMD EPYC).", "r²SCAN single point, 13 runs (10 atoms): from 10 s (196 k-points, light settings) to 29 s (196 k-points, spin-polarised, light settings) on 4 vCPUs (AMD EPYC), summing to 3.7 min.", "r²SCAN single point (20 atoms, 98 k-points, spin-polarised, light settings): 12 s on 16 vCPUs (AMD EPYC).", "r²SCAN relaxation, 3 runs (10 atoms): from 12 s (242 k-points, spin-polarised, 5 steps) to 13 s (576 k-points, 4 steps) on 16 vCPUs (AMD EPYC), summing to 38 s.", "r²SCAN single point with band energies (10 atoms, 288 k-points, bands at 155 k-points): 9 s on 16 vCPUs (AMD EPYC).", "r²SCAN single point with density of states (10 atoms, 162 k-points, 1,296-point k-mesh for the density of states): 18 s on 4 vCPUs (AMD EPYC).", "r²SCAN+SOC single point with density of states (10 atoms, 162 k-points, 1,296-point k-mesh for the density of states): 29 s on 16 vCPUs (AMD EPYC).", "Together these used 40 vCPU-minutes."]}}